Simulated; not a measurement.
{"series": "A molecule breaks one of a surface atom's bonds (the etchant: NH₃; the proton's relay: none; the surface: Si(110), with one H on each top Si atom; the site: 1; the atom's end groups: H; the atom's bonds to the solid: 3; the kind of bond: one to the solid)", "what_changes": "the bond", "about": "These values are gathered from the members' own records, and the series may have further members that aren't given here. A pair of members is compared in the methods that have both. The methods disagree on it if two put it in opposite orders, each by more than any stated margin, and it's otherwise too close to tell if one is within that margin. Signs are counted likewise. A percentage is null where the mean size is within the margin. Agreement between methods doesn't show that they're right.", "quantities": [{"quantity": "the barrier from the lowest earlier minimum on the surface to the saddle, in eV", "methods_and_checks": ["Plane-wave PAW DFT on slabs in VASP 6.6.1, with no zero-point terms. A learned potential proposed the structures, r²SCAN+rVV10 converged them, and any other method is a single point on those. Where 17 saddles from the same search were set against experiments, mostly for small molecules on silicon and metals, r²SCAN+rVV10's energy from the gas was off by 0.38 eV on average (70% of their mean size), and too low in 16. Against seven measured activation energies of eliminations from silanes, halodisilanes and germanes in the gas, r²SCAN+rVV10 with zero-point terms was off by 0.18 eV on average (8%), and missed our mark on the changes between like reactions (0.28 eV off, or about 100% of their mean size). On those molecules ωB97M-V (7%) and CCSD(T) (5%) met our marks. The highest step of one atom's removal didn't predict the measured activation energies of eight whole etches of Si and SiO₂, and missed our mark. Three of those, all by halogens or their atoms, had a stage for which no path to a stable product was found, and the other five were off by 0.8 eV on average (about 80%). These checks, and any counts of repeated searches, are from calculations in our DFT code, another code. The quickest 26 of 28 steps that were searched afresh in both codes had the same sort of outcome, though in one a search found only a part of the path. Their r²SCAN+rVV10 barriers and other energies differed by a mean 0.018 eV (under 2%), and by at most 0.05 eV but for two reaction energies (0.13 and 0.28 eV), whose searches probably found different products. The other 2 weren't compared. RPBE has no dispersion term, so can put a state that dispersion binds, as it does a large adsorbed molecule, far too high. The methods' agreement is therefore also counted without it. A value “on a cluster” is a hybrid's on the slab, corrected to the named method on a cluster that is cut from it, and so isn't independent of that hybrid's."], "members": [{"member": "to *Si (a back bond)", "r²SCAN+rVV10": 1.11, "CCSD(T) on a cluster": 1.35, "HSE06-D3(BJ)": 1.2, "rev-vdW-DF2": 1.06, "RPBE": 1.37, "ωB97M-V on a cluster": 1.3}, {"member": "to *SiH (a chain bond)", "r²SCAN+rVV10": 1.82, "CCSD(T) on a cluster": 1.99, "HSE06-D3(BJ)": 1.81, "rev-vdW-DF2": 1.76, "RPBE": 2.14, "ωB97M-V on a cluster": 1.9}], "agreement": {"margin": 0.03, "all methods but CCSD(T) on a cluster and RPBE and ωB97M-V on a cluster": {"on_each_member's_sign": {"agree": 2, "disagree": 0}, "on_each_pair's_order": {"agree": 1, "disagree": 0}}, "all methods": {"on_each_member's_sign": {"agree": 2, "disagree": 0}, "on_each_pair's_order": {"agree": 1, "disagree": 0}}, "HSE06-D3(BJ) against r²SCAN+rVV10": {"on_each_member's_sign": {"agree": 2, "disagree": 0}, "on_each_pair's_order": {"agree": 1, "disagree": 0}, "mean_difference": 0.04, "mean_absolute_difference_as_percent_of_the_mean_size": 3.4, "mean_absolute_difference_in_changes_between_members_as_percent_of_their_mean_size": 14.1}, "rev-vdW-DF2 against r²SCAN+rVV10": {"on_each_member's_sign": {"agree": 2, "disagree": 0}, "on_each_pair's_order": {"agree": 1, "disagree": 0}, "mean_difference": -0.055, "mean_absolute_difference_as_percent_of_the_mean_size": 3.8, "mean_absolute_difference_in_changes_between_members_as_percent_of_their_mean_size": 1.4}, "CCSD(T) on a cluster against r²SCAN+rVV10": {"on_each_member's_sign": {"agree": 2, "disagree": 0}, "on_each_pair's_order": {"agree": 1, "disagree": 0}, "mean_difference": 0.205, "mean_absolute_difference_as_percent_of_the_mean_size": 14.0, "mean_absolute_difference_in_changes_between_members_as_percent_of_their_mean_size": 9.9}, "RPBE against r²SCAN+rVV10": {"on_each_member's_sign": {"agree": 2, "disagree": 0}, "on_each_pair's_order": {"agree": 1, "disagree": 0}, "mean_difference": 0.29, "mean_absolute_difference_as_percent_of_the_mean_size": 19.8, "mean_absolute_difference_in_changes_between_members_as_percent_of_their_mean_size": 8.5}, "ωB97M-V on a cluster against r²SCAN+rVV10": {"on_each_member's_sign": {"agree": 2, "disagree": 0}, "on_each_pair's_order": {"agree": 1, "disagree": 0}, "mean_difference": 0.135, "mean_absolute_difference_as_percent_of_the_mean_size": 9.2, "mean_absolute_difference_in_changes_between_members_as_percent_of_their_mean_size": 15.5}}}, {"quantity": "the largest rise on the whole way from the reactants to the products, any desorption included, in eV", "methods_and_checks": ["Plane-wave PAW DFT on slabs in VASP 6.6.1, with no zero-point terms. A learned potential proposed the structures, r²SCAN+rVV10 converged them, and any other method is a single point on those. Where 17 saddles from the same search were set against experiments, mostly for small molecules on silicon and metals, r²SCAN+rVV10's energy from the gas was off by 0.38 eV on average (70% of their mean size), and too low in 16. Against seven measured activation energies of eliminations from silanes, halodisilanes and germanes in the gas, r²SCAN+rVV10 with zero-point terms was off by 0.18 eV on average (8%), and missed our mark on the changes between like reactions (0.28 eV off, or about 100% of their mean size). On those molecules ωB97M-V (7%) and CCSD(T) (5%) met our marks. The highest step of one atom's removal didn't predict the measured activation energies of eight whole etches of Si and SiO₂, and missed our mark. Three of those, all by halogens or their atoms, had a stage for which no path to a stable product was found, and the other five were off by 0.8 eV on average (about 80%). These checks, and any counts of repeated searches, are from calculations in our DFT code, another code. The quickest 26 of 28 steps that were searched afresh in both codes had the same sort of outcome, though in one a search found only a part of the path. Their r²SCAN+rVV10 barriers and other energies differed by a mean 0.018 eV (under 2%), and by at most 0.05 eV but for two reaction energies (0.13 and 0.28 eV), whose searches probably found different products. The other 2 weren't compared. RPBE has no dispersion term, so can put a state that dispersion binds, as it does a large adsorbed molecule, far too high. The methods' agreement is therefore also counted without it. A value “on a cluster” is a hybrid's on the slab, corrected to the named method on a cluster that is cut from it, and so isn't independent of that hybrid's."], "members": [{"member": "to *Si (a back bond)", "r²SCAN+rVV10": 1.11, "CCSD(T) on a cluster": 1.35, "HSE06-D3(BJ)": 1.2, "rev-vdW-DF2": 1.06, "RPBE": 1.42, "ωB97M-V on a cluster": 1.3}, {"member": "to *SiH (a chain bond)", "r²SCAN+rVV10": 1.82, "CCSD(T) on a cluster": 1.99, "HSE06-D3(BJ)": 1.81, "rev-vdW-DF2": 1.76, "RPBE": 2.21, "ωB97M-V on a cluster": 1.9}], "agreement": {"margin": 0.03, "all methods but CCSD(T) on a cluster and RPBE and ωB97M-V on a cluster": {"on_each_member's_sign": {"agree": 2, "disagree": 0}, "on_each_pair's_order": {"agree": 1, "disagree": 0}}, "all methods": {"on_each_member's_sign": {"agree": 2, "disagree": 0}, "on_each_pair's_order": {"agree": 1, "disagree": 0}}, "HSE06-D3(BJ) against r²SCAN+rVV10": {"on_each_member's_sign": {"agree": 2, "disagree": 0}, "on_each_pair's_order": {"agree": 1, "disagree": 0}, "mean_difference": 0.04, "mean_absolute_difference_as_percent_of_the_mean_size": 3.4, "mean_absolute_difference_in_changes_between_members_as_percent_of_their_mean_size": 14.1}, "rev-vdW-DF2 against r²SCAN+rVV10": {"on_each_member's_sign": {"agree": 2, "disagree": 0}, "on_each_pair's_order": {"agree": 1, "disagree": 0}, "mean_difference": -0.055, "mean_absolute_difference_as_percent_of_the_mean_size": 3.8, "mean_absolute_difference_in_changes_between_members_as_percent_of_their_mean_size": 1.4}, "CCSD(T) on a cluster against r²SCAN+rVV10": {"on_each_member's_sign": {"agree": 2, "disagree": 0}, "on_each_pair's_order": {"agree": 1, "disagree": 0}, "mean_difference": 0.205, "mean_absolute_difference_as_percent_of_the_mean_size": 14.0, "mean_absolute_difference_in_changes_between_members_as_percent_of_their_mean_size": 9.9}, "RPBE against r²SCAN+rVV10": {"on_each_member's_sign": {"agree": 2, "disagree": 0}, "on_each_pair's_order": {"agree": 1, "disagree": 0}, "mean_difference": 0.35, "mean_absolute_difference_as_percent_of_the_mean_size": 23.9, "mean_absolute_difference_in_changes_between_members_as_percent_of_their_mean_size": 11.3}, "ωB97M-V on a cluster against r²SCAN+rVV10": {"on_each_member's_sign": {"agree": 2, "disagree": 0}, "on_each_pair's_order": {"agree": 1, "disagree": 0}, "mean_difference": 0.135, "mean_absolute_difference_as_percent_of_the_mean_size": 9.2, "mean_absolute_difference_in_changes_between_members_as_percent_of_their_mean_size": 15.5}}}, {"quantity": "the saddle's energy from the gas, in eV", "methods_and_checks": ["Plane-wave PAW DFT on slabs in VASP 6.6.1, with no zero-point terms. A learned potential proposed the structures, r²SCAN+rVV10 converged them, and any other method is a single point on those. Where 17 saddles from the same search were set against experiments, mostly for small molecules on silicon and metals, r²SCAN+rVV10's energy from the gas was off by 0.38 eV on average (70% of their mean size), and too low in 16. Against seven measured activation energies of eliminations from silanes, halodisilanes and germanes in the gas, r²SCAN+rVV10 with zero-point terms was off by 0.18 eV on average (8%), and missed our mark on the changes between like reactions (0.28 eV off, or about 100% of their mean size). On those molecules ωB97M-V (7%) and CCSD(T) (5%) met our marks. The highest step of one atom's removal didn't predict the measured activation energies of eight whole etches of Si and SiO₂, and missed our mark. Three of those, all by halogens or their atoms, had a stage for which no path to a stable product was found, and the other five were off by 0.8 eV on average (about 80%). These checks, and any counts of repeated searches, are from calculations in our DFT code, another code. The quickest 26 of 28 steps that were searched afresh in both codes had the same sort of outcome, though in one a search found only a part of the path. Their r²SCAN+rVV10 barriers and other energies differed by a mean 0.018 eV (under 2%), and by at most 0.05 eV but for two reaction energies (0.13 and 0.28 eV), whose searches probably found different products. The other 2 weren't compared. RPBE has no dispersion term, so can put a state that dispersion binds, as it does a large adsorbed molecule, far too high. The methods' agreement is therefore also counted without it. A value “on a cluster” is a hybrid's on the slab, corrected to the named method on a cluster that is cut from it, and so isn't independent of that hybrid's."], "members": [{"member": "to *Si (a back bond)", "r²SCAN+rVV10": 0.97, "CCSD(T) on a cluster": 1.22, "HSE06-D3(BJ)": 1.06, "rev-vdW-DF2": 0.91, "RPBE": 1.42, "ωB97M-V on a cluster": 1.15}, {"member": "to *SiH (a chain bond)", "r²SCAN+rVV10": 1.66, "CCSD(T) on a cluster": 1.84, "HSE06-D3(BJ)": 1.65, "rev-vdW-DF2": 1.6, "RPBE": 2.21, "ωB97M-V on a cluster": 1.73}], "agreement": {"margin": 0.03, "all methods but CCSD(T) on a cluster and RPBE and ωB97M-V on a cluster": {"on_each_member's_sign": {"agree": 2, "disagree": 0}, "on_each_pair's_order": {"agree": 1, "disagree": 0}}, "all methods": {"on_each_member's_sign": {"agree": 2, "disagree": 0}, "on_each_pair's_order": {"agree": 1, "disagree": 0}}, "HSE06-D3(BJ) against r²SCAN+rVV10": {"on_each_member's_sign": {"agree": 2, "disagree": 0}, "on_each_pair's_order": {"agree": 1, "disagree": 0}, "mean_difference": 0.04, "mean_absolute_difference_as_percent_of_the_mean_size": 3.8, "mean_absolute_difference_in_changes_between_members_as_percent_of_their_mean_size": 14.5}, "rev-vdW-DF2 against r²SCAN+rVV10": {"on_each_member's_sign": {"agree": 2, "disagree": 0}, "on_each_pair's_order": {"agree": 1, "disagree": 0}, "mean_difference": -0.06, "mean_absolute_difference_as_percent_of_the_mean_size": 4.6, "mean_absolute_difference_in_changes_between_members_as_percent_of_their_mean_size": 0.0}, "CCSD(T) on a cluster against r²SCAN+rVV10": {"on_each_member's_sign": {"agree": 2, "disagree": 0}, "on_each_pair's_order": {"agree": 1, "disagree": 0}, "mean_difference": 0.215, "mean_absolute_difference_as_percent_of_the_mean_size": 16.3, "mean_absolute_difference_in_changes_between_members_as_percent_of_their_mean_size": 10.1}, "RPBE against r²SCAN+rVV10": {"on_each_member's_sign": {"agree": 2, "disagree": 0}, "on_each_pair's_order": {"agree": 1, "disagree": 0}, "mean_difference": 0.5, "mean_absolute_difference_as_percent_of_the_mean_size": 38.0, "mean_absolute_difference_in_changes_between_members_as_percent_of_their_mean_size": 14.5}, "ωB97M-V on a cluster against r²SCAN+rVV10": {"on_each_member's_sign": {"agree": 2, "disagree": 0}, "on_each_pair's_order": {"agree": 1, "disagree": 0}, "mean_difference": 0.125, "mean_absolute_difference_as_percent_of_the_mean_size": 9.5, "mean_absolute_difference_in_changes_between_members_as_percent_of_their_mean_size": 15.9}}}, {"quantity": "the adsorption energy, in eV", "methods_and_checks": ["Plane-wave PAW DFT on slabs in VASP 6.6.1, with no zero-point terms. A learned potential proposed the structures, r²SCAN+rVV10 converged them, and any other method is a single point on those. Where 17 saddles from the same search were set against experiments, mostly for small molecules on silicon and metals, r²SCAN+rVV10's energy from the gas was off by 0.38 eV on average (70% of their mean size), and too low in 16. Against seven measured activation energies of eliminations from silanes, halodisilanes and germanes in the gas, r²SCAN+rVV10 with zero-point terms was off by 0.18 eV on average (8%), and missed our mark on the changes between like reactions (0.28 eV off, or about 100% of their mean size). On those molecules ωB97M-V (7%) and CCSD(T) (5%) met our marks. The highest step of one atom's removal didn't predict the measured activation energies of eight whole etches of Si and SiO₂, and missed our mark. Three of those, all by halogens or their atoms, had a stage for which no path to a stable product was found, and the other five were off by 0.8 eV on average (about 80%). These checks, and any counts of repeated searches, are from calculations in our DFT code, another code. The quickest 26 of 28 steps that were searched afresh in both codes had the same sort of outcome, though in one a search found only a part of the path. Their r²SCAN+rVV10 barriers and other energies differed by a mean 0.018 eV (under 2%), and by at most 0.05 eV but for two reaction energies (0.13 and 0.28 eV), whose searches probably found different products. The other 2 weren't compared. RPBE has no dispersion term, so can put a state that dispersion binds, as it does a large adsorbed molecule, far too high. The methods' agreement is therefore also counted without it. A value “on a cluster” is a hybrid's on the slab, corrected to the named method on a cluster that is cut from it, and so isn't independent of that hybrid's."], "members": [{"member": "to *Si (a back bond)", "r²SCAN+rVV10": -0.14, "CCSD(T) on a cluster": -0.13, "HSE06-D3(BJ)": -0.14, "rev-vdW-DF2": -0.14, "RPBE": 0.04, "ωB97M-V on a cluster": -0.15}, {"member": "to *SiH (a chain bond)", "r²SCAN+rVV10": -0.16, "CCSD(T) on a cluster": -0.15, "HSE06-D3(BJ)": -0.16, "rev-vdW-DF2": -0.16, "RPBE": 0.06, "ωB97M-V on a cluster": -0.17}], "agreement": {"margin": 0.03, "all methods but CCSD(T) on a cluster and RPBE and ωB97M-V on a cluster": {"on_each_member's_sign": {"agree": 2, "disagree": 0}, "on_each_pair's_order": {"agree": 0, "disagree": 0, "too_close_to_tell": 1}}, "all methods": {"on_each_member's_sign": {"agree": 0, "disagree": 2}, "on_each_pair's_order": {"agree": 0, "disagree": 0, "too_close_to_tell": 1}}, "HSE06-D3(BJ) against r²SCAN+rVV10": {"on_each_member's_sign": {"agree": 2, "disagree": 0}, "on_each_pair's_order": {"agree": 0, "disagree": 0, "too_close_to_tell": 1}, "mean_difference": 0.0, "mean_absolute_difference_as_percent_of_the_mean_size": 0.0, "mean_absolute_difference_in_changes_between_members_as_percent_of_their_mean_size": null}, "rev-vdW-DF2 against r²SCAN+rVV10": {"on_each_member's_sign": {"agree": 2, "disagree": 0}, "on_each_pair's_order": {"agree": 0, "disagree": 0, "too_close_to_tell": 1}, "mean_difference": 0.0, "mean_absolute_difference_as_percent_of_the_mean_size": 0.0, "mean_absolute_difference_in_changes_between_members_as_percent_of_their_mean_size": null}, "CCSD(T) on a cluster against r²SCAN+rVV10": {"on_each_member's_sign": {"agree": 2, "disagree": 0}, "on_each_pair's_order": {"agree": 0, "disagree": 0, "too_close_to_tell": 1}, "mean_difference": 0.01, "mean_absolute_difference_as_percent_of_the_mean_size": 6.7, "mean_absolute_difference_in_changes_between_members_as_percent_of_their_mean_size": null}, "RPBE against r²SCAN+rVV10": {"on_each_member's_sign": {"agree": 0, "disagree": 2}, "on_each_pair's_order": {"agree": 0, "disagree": 0, "too_close_to_tell": 1}, "mean_difference": 0.2, "mean_absolute_difference_as_percent_of_the_mean_size": 133.3, "mean_absolute_difference_in_changes_between_members_as_percent_of_their_mean_size": null}, "ωB97M-V on a cluster against r²SCAN+rVV10": {"on_each_member's_sign": {"agree": 2, "disagree": 0}, "on_each_pair's_order": {"agree": 0, "disagree": 0, "too_close_to_tell": 1}, "mean_difference": -0.01, "mean_absolute_difference_as_percent_of_the_mean_size": 6.7, "mean_absolute_difference_in_changes_between_members_as_percent_of_their_mean_size": null}}}, {"quantity": "the reaction energy, in eV", "methods_and_checks": ["Plane-wave PAW DFT on slabs in VASP 6.6.1, with no zero-point terms. A learned potential proposed the structures, r²SCAN+rVV10 converged them, and any other method is a single point on those. Where 17 saddles from the same search were set against experiments, mostly for small molecules on silicon and metals, r²SCAN+rVV10's energy from the gas was off by 0.38 eV on average (70% of their mean size), and too low in 16. Against seven measured activation energies of eliminations from silanes, halodisilanes and germanes in the gas, r²SCAN+rVV10 with zero-point terms was off by 0.18 eV on average (8%), and missed our mark on the changes between like reactions (0.28 eV off, or about 100% of their mean size). On those molecules ωB97M-V (7%) and CCSD(T) (5%) met our marks. The highest step of one atom's removal didn't predict the measured activation energies of eight whole etches of Si and SiO₂, and missed our mark. Three of those, all by halogens or their atoms, had a stage for which no path to a stable product was found, and the other five were off by 0.8 eV on average (about 80%). These checks, and any counts of repeated searches, are from calculations in our DFT code, another code. The quickest 26 of 28 steps that were searched afresh in both codes had the same sort of outcome, though in one a search found only a part of the path. Their r²SCAN+rVV10 barriers and other energies differed by a mean 0.018 eV (under 2%), and by at most 0.05 eV but for two reaction energies (0.13 and 0.28 eV), whose searches probably found different products. The other 2 weren't compared. RPBE has no dispersion term, so can put a state that dispersion binds, as it does a large adsorbed molecule, far too high. The methods' agreement is therefore also counted without it. A value “on a cluster” is a hybrid's on the slab, corrected to the named method on a cluster that is cut from it, and so isn't independent of that hybrid's."], "members": [{"member": "to *Si (a back bond)", "note": "It's to the lowest product found. The path's own is +0.21 eV in r²SCAN+rVV10.", "r²SCAN+rVV10": 0.16, "HSE06-D3(BJ)": 0.28, "rev-vdW-DF2": 0.18, "RPBE": 0.58}, {"member": "to *SiH (a chain bond)", "r²SCAN+rVV10": 0.61, "CCSD(T) on a cluster": 0.6, "HSE06-D3(BJ)": 0.64, "rev-vdW-DF2": 0.63, "RPBE": 1.22, "ωB97M-V on a cluster": 0.5}], "agreement": {"margin": 0.03, "all methods but RPBE and CCSD(T) on a cluster and ωB97M-V on a cluster": {"on_each_member's_sign": {"agree": 2, "disagree": 0}, "on_each_pair's_order": {"agree": 1, "disagree": 0}}, "all methods": {"on_each_member's_sign": {"agree": 2, "disagree": 0}, "on_each_pair's_order": {"agree": 1, "disagree": 0}}, "HSE06-D3(BJ) against r²SCAN+rVV10": {"on_each_member's_sign": {"agree": 2, "disagree": 0}, "on_each_pair's_order": {"agree": 1, "disagree": 0}, "mean_difference": 0.075, "mean_absolute_difference_as_percent_of_the_mean_size": 19.5, "mean_absolute_difference_in_changes_between_members_as_percent_of_their_mean_size": 20.0}, "rev-vdW-DF2 against r²SCAN+rVV10": {"on_each_member's_sign": {"agree": 2, "disagree": 0}, "on_each_pair's_order": {"agree": 1, "disagree": 0}, "mean_difference": 0.02, "mean_absolute_difference_as_percent_of_the_mean_size": 5.2, "mean_absolute_difference_in_changes_between_members_as_percent_of_their_mean_size": 0.0}, "RPBE against r²SCAN+rVV10": {"on_each_member's_sign": {"agree": 2, "disagree": 0}, "on_each_pair's_order": {"agree": 1, "disagree": 0}, "mean_difference": 0.515, "mean_absolute_difference_as_percent_of_the_mean_size": 133.8, "mean_absolute_difference_in_changes_between_members_as_percent_of_their_mean_size": 42.2}}}]}